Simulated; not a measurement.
{"formula": "SrAu2S2", "space_group": "I4_1/amd", "property": "point defect", "of": {"defect": "interstitial Sr"}, "method": {"name": "r²SCAN+rVV10 supercell at one k-point, searched from several starting structures in PBEsol, corrected for its size, and set against HSE06's band edges", "program": "VASP 6.6.1, with our DFT code for the band edges and the permittivity, and pydefect 0.10.1 for the correction"}, "notes": ["Charges from +2 to −2 were calculated, in a supercell of 50 atoms whose images lie 11.6 Å apart. There, at one mean-value k-point, away from Γ, VASP relaxed eleven defect structures with PBEsol, and then, with r²SCAN+rVV10, the best at each charge that the defect held. A relaxation stops, often at its first step in the second functional, once it is predicted to gain under 4 meV more in the first or 8 meV in the second, and that gain is counted. One that runs out of steps may have up to 50 meV left. The size correction (after Kumagai and Oba) uses a static permittivity of 10.6 to 13.2 by axis.", "Only its likeliest places were calculated, so a lower one may have been missed. Only the nearest neighbours are listed, so longer bonds may be left out.", "The remaining notes are on the crystal's structure and ground state.", "The gap in r²SCAN+rVV10 is typically 20 to 30% too narrow, by our tests.", "With spin–orbit coupling a gap in r²SCAN+rVV10 is usually too narrow, so it needn't be nearer the real one than the gap without."], "caution": "Some of these results are doubtful; see the notes after them.", "values": {"stable_charges": null, "transition_levels": null, "formation_energy_with_fermi_level_at_valence_band_top_eV": null, "formation_energy_with_fermi_level_in_mid_gap_eV": null}, "structure": {"origin_choice": 2, "cell": {"a": 6.139, "c": 12.59}, "sites": [["Sr", "4a", 0, 0.75, 0.125], ["Au", "8d", 0, 0, 0.5], ["S", "8e", 0, 0.25, 0.1123]], "relaxed_in": "r²SCAN+rVV10", "starting_structure": "a calculated one, made by putting other elements into a structure from the Materials Project or the Crystallography Open Database and relaxing it with the learned potential PET-OMat"}, "ground_state": {"method": "r²SCAN+rVV10", "program": "our DFT code", "energy_above_hull_meV_per_atom": 6, "magnetic_order": "none"}, "notes_on_the_results": {"notes": ["The band edges are HSE06's, by our DFT code, 2.4 eV apart. Aligned by the mean electrostatic potential, HSE06's valence-band top lies 0.41 eV below r²SCAN+rVV10's, and its conduction-band bottom 0.23 eV above r²SCAN+rVV10's, whose gap is 1.79 eV with the supercell's settings. These values leave out spin–orbit coupling, which narrows the ground state's gap by 0.19 eV. Unless it is said below, a deep level stays put while those edges move, so its depth changes by that edge's shift.", "The defect's levels aren't settled, since at a charge of 0 and −2 the whole cell rearranged. Started from the same rearrangement, the perfect supercell gains nothing that matters in PBEsol, so the rearrangement is the defect's own, and reaches too far for this cell.", "The study goes on without counting those runs of the defect, so none of the numbers below is settled. That leaves no calculated state at a charge of −2, though one there may be stable. It may lie far lower, so any formation energy below may be far too high, and any charge beyond those that were calculated is a guess. As the Fermi level rises through the gap, the defect's charge goes from +2 to +1, then 0. (+2/+1) lies 1.11 eV above the valence-band top and 1.31 eV below the conduction-band bottom. (+1/0) lies 1.39 eV above the valence-band top and 1.03 eV below the conduction-band bottom.", "At a charge of +2, it has 6 S at 2.96 to 3.44 Å and 4 Au at 3.13 to 3.16 Å, and 4 Au atoms have moved 0.9 to 1.0 Å away from it. At a charge of +1, with one unpaired electron, it has 6 S at 2.94 to 3.37 Å and 4 Au at 3.32 to 3.35 Å, and 4 Au atoms have moved 1.1 to 1.2 Å away from it. At a charge of 0, it has 6 S at 2.93 to 3.33 Å and 4 Au at 3.43 to 3.47 Å, and 4 Au atoms have moved 1.2 to 1.3 Å away from it.", "Formation energy, not settled: 2.83 eV with the Fermi level in mid-gap (0.50 eV at the valence-band top and 3.01 eV at the conduction-band bottom), under the conditions of growth that favour the defect most, with a chemical potential, counted from the element at 0 K, of −4.80 eV for Sr, in equilibrium with elemental Au, solid AuS from our own calculations and solid SrS from the Materials Project. These energies put the crystal 6 meV per atom above its competing phases of other formulas, which is within the functional's error, so it is taken as level with them, which narrows the chemical potentials' range or fixes them.", "At a charge of +2 the defect can capture an electron from the conduction-band bottom, which frees 1.31 eV. Its luminescence isn't settled, since its levels aren't, so these numbers are only for information. The atoms then move, by 10.2 amu^½ Å in mass-weighted distance, and give 0.43 eV to phonons, so the emission peaks at 0.89 eV. Of that relaxation, 0.19 eV is the correction for the cell's size, mostly for the ions' polarisation beyond it. The motion and its forces are only those within the cell. By the forces that set off that motion, the phonons' mean energy is 12 meV, and so the Huang–Rhys factor is 35. That makes the band 0.17 eV wide at half its height in the cold, and 0.35 eV at 300 K. The two states' parabolas cross 0.46 eV up, which is the classical barrier to capture without light. Any error in HSE06's gap passes into these energies.", "At a charge of 0 and −2 at least one starting structure didn't settle, or rearranged the whole cell, and is left out.", "These further numbers aren't settled. States at a charge of 0 and −2 aren't counted, since the whole cell rearranged. If they are counted, then by r²SCAN+rVV10's own states, at +2, +1, 0, −1 and −2, (+1/0) lies 1.17 eV above the valence-band top, and the uncounted state at a charge of −2 misses being stable by 0.73 eV. The formation energy in mid-gap is then 2.78 eV, under the conditions of growth that favour the defect most."], "on_the_method": {"known_error": "This sort of defect wasn't checked systematically, but donors' levels deeper than 0.1 eV were 0.4 eV from measured ones on average, and anion vacancies' 0.6 eV; formation energies were 0.5 eV off for Schottky and Frenkel pairs, nearly all in halides, and a like calculation of neutral oxygen vacancies was 0.8 eV off."}}, "run_times": {"this_property": ["Our DFT code, r²SCAN single point, 2 runs (10 atoms): 11 s (36 k-points) and 11 s (144 k-points) on 4 vCPUs (AMD EPYC).", "Our DFT code, r²SCAN single point with band energies, 2 runs (10 atoms, 36 k-points): 9 s (bands at 19 k-points) and 16 s (bands at 49 k-points) on 4 vCPUs (AMD EPYC).", "Our DFT code, HSE06 single point with band energies (10 atoms, 75 k-points, bands at 2 k-points): 58 s on 16 vCPUs (AMD EPYC).", "Our DFT code, r²SCAN single point with band energies (10 atoms, 75 k-points, bands at 4 k-points): 7 s on 4 vCPUs (AMD EPYC).", "Our DFT code, r²SCAN DFPT Γ-point phonons, permittivity and Born charges with their ground state (10 atoms, 75 k-points, further k-points of its own for the field's response): 44 s on 16 vCPUs (AMD EPYC).", "pydefect, finite-size charge corrections, 15 runs: 2 s each on 4 vCPUs (Intel Xeon), summing to 30 s.", "Its runs, timed or not, include those on the perfect crystal, and any on an element, but not those behind its hull of competing phases."]}}